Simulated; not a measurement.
{"formula": "Sr2Pt4Al3Sn", "space_group": "P-4m2", "property": "surface energy and work function", "of": {"face": "(1 0 0)", "terminations": ["SrPt2AlSn, with SrPt2Al2 at 2.25 Å beneath it as cut", "SrPt2Al2, with SrPt2AlSn at 2.25 Å beneath it as cut"]}, "method": {"name": "r²SCAN on a slab", "program": "dft", "known_error": "In our r²SCAN tests, work functions were 0.2 eV too low on average and up to 0.7 (37 faces of 16 crystals), and five elements' mean surface energies within 21% of measurement; compounds' are untested."}, "notes": ["The surface stress is rough: in our test on one face of a metal, it went from 0.8 to 1.9 N/m with the mesh and the thickness.", "The cut breaks 13.1 Sr–Pt (3.31 to 3.41 Å), 10.9 Sr–Al (3.42 to 3.47 Å), 6.6 Pt–Al (2.54 to 2.65 Å), 4.4 Al–Sn (3.18 Å), 2.2 Pt–Sn (2.65 Å) and 2.2 Sr–Sn (3.47 Å) bonds per nm², for the two new faces together.", "The slab's two sides differ, so its energy and stress are their means, and any pair of numbers is in the order of the terminations.", "The slab is bare and stoichiometric. A learned potential (PET-OMat) chose its cut and starting positions, from which r²SCAN relaxed it, with its middle held. A reconstruction may have been missed, and no other thickness was tried.", "The values leave out spin–orbit coupling."], "structure": {"cell": {"a": 4.491, "c": 10.173}, "sites": [["Sr", "2g", 0, 0.5, 0.2396], ["Pt", "1a", 0, 0, 0], ["Pt", "1b", 0.5, 0.5, 0], ["Pt", "2g", 0, 0.5, 0.6384], ["Al", "1c", 0.5, 0.5, 0.5], ["Al", "2g", 0, 0.5, 0.8843], ["Sn", "1d", 0, 0, 0.5]], "relaxed_in": "r²SCAN", "starting_structure": "a calculated one from the Alexandria database", "slab": {"atoms": 30, "thickness_A": 13.5, "surface_cell": {"a": 4.49, "b": 10.17, "gamma": 90.0}}}, "values": {"mean_surface_energy_J_per_m2": 1.03, "work_function_eV": [3.85, 3.87], "mean_tensile_surface_stress_averaged_over_directions_N_per_m": 1.2, "outer_atoms_move_out_from_slab_middle_A": [{"Sr": 0.03, "Pt": {"least": -0.32, "greatest": -0.19}, "Al": -0.03, "Sn": 0.21}, {"Sr": -0.01, "Pt": {"least": -0.27, "greatest": -0.02}, "Al": {"least": -0.06, "greatest": 0.08}}]}, "ground_state": {"method": "r²SCAN", "program": "dft", "energy_above_hull_meV_per_atom": 41, "magnetic_order": "none"}, "run_times": {"this_property": ["The learned potential PET-OMat, first guess at the structure, which DFT may not use (10 atoms): 10 s on 4 vCPUs (AMD EPYC).", "The learned potential PET-OMat, screening and relaxations of candidate slabs, 3 runs (at most 112 atoms): from 32 s (1 face) to 4.5 min (13 faces) on 16 vCPUs (AMD EPYC), summing to 5.9 min.", "r²SCAN relaxation in a fixed cell, 4 runs (cell with vacuum): from 56 s (40 atoms, 45 k-points, 4 steps) to 2.6 min (40 atoms, 45 k-points, 5 steps) on 16 vCPUs, summing to 6.2 min.", "r²SCAN single point, 7 runs: from 27 s (10 atoms, 1,170 k-points) to 2.5 min (40 atoms, 91 k-points, cell with vacuum) on 16 vCPUs (Intel Xeon), summing to 10 min.", "Together these used 6.0 vCPU-hours.", "These runs were for 4 cuts of its faces together."]}}